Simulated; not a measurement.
{"formula": "KInBr4", "space_group": "Pnna", "property": "point defect", "of": {"defect": "Sn on In's site"}, "method": {"name": "r²SCAN+rVV10 supercell at one k-point, searched from several starting structures in PBEsol, corrected for its size, and set against HSE06's band edges", "program": "VASP 6.6.1, with our DFT code for the band edges and the permittivity, and pydefect 0.10.1 for the correction"}, "notes": ["Charges from +1 to −1 were calculated, in a supercell of 48 atoms whose images lie 12.9 Å apart. There, at one mean-value k-point, away from Γ, VASP relaxed twelve defect structures with PBEsol, and then, with r²SCAN+rVV10, the best at each charge that the defect held. A relaxation stops, often at its first step in the second functional, once it is predicted to gain under 4 meV more in the first or 8 meV in the second, and that gain is counted. One that runs out of steps may have up to 50 meV left. The size correction (after Kumagai and Oba) uses a static permittivity of 5.0 to 5.7 by axis.", "The remaining notes are on the crystal's structure and ground state.", "The gap of a halide in r²SCAN+rVV10 is typically 25 to 35% too narrow, by our tests."], "caution": "Some of these results are doubtful; see the notes after them.", "values": {"host_band_gap_eV": 4.1, "stable_charges": [1, 0, -1], "transition_levels": [{"charges": "+1/0", "above_valence_band_eV": 2.24, "below_conduction_band_eV": 1.86}, {"charges": "0/-1", "above_valence_band_eV": 2.54, "below_conduction_band_eV": 1.56}], "formation_energy_with_fermi_level_at_valence_band_top_eV": {"+1": -1.1, "0": 1.14, "-1": 3.68}, "formation_energy_with_fermi_level_in_mid_gap_eV": 0.95, "growth_for_these_energies": {"favours_the_defect": "most", "chemical_potentials_from_elements_at_0_K_eV": {"Sn": -0.41, "In": -0.81}, "in_equilibrium_with": ["Br₂ gas at 1000 K and 1 bar", "solid K₃InBr₆ from Alexandria", "solid KSn₂Br₅ from the Materials Project"]}, "unpaired_electrons": {"+1": 0, "0": 1, "-1": 0}, "capture_of_a_carrier": {"charge_before": 0, "captures": "hole", "zero_phonon_line_eV": 2.24, "relaxation_energy_eV": 1.03, "mean_phonon_energy_meV": 16, "huang_rhys_factor": 63.7, "classical_barrier_to_nonradiative_capture_eV": 0.35, "emission_peak_if_radiative_eV": 1.2, "emission_width_at_300_K_eV": 0.55}}, "structure": {"cell": {"a": 7.864, "b": 10.199, "c": 10.325}, "sites": [["K", "4d", 0.177, 0.25, 0.25], ["In", "4c", 0.25, 0, 0.6793], ["Br", "8e", 0.0049, 0.546, 0.3208], ["Br", "8e", 0.1521, 0.6923, 0.9549]], "relaxed_in": "r²SCAN+rVV10", "starting_structure": "a measured one from the Crystallography Open Database"}, "ground_state": {"method": "r²SCAN+rVV10", "program": "our DFT code", "energy_above_hull_meV_per_atom": 0, "magnetic_order": "none"}, "notes_on_the_results": {"notes": ["Aligned by the mean electrostatic potential, HSE06's valence-band top lies 0.46 eV below r²SCAN+rVV10's, and its conduction-band bottom 0.25 eV above r²SCAN+rVV10's, whose gap is 3.38 eV with the supercell's settings. Unless it is said below, a deep level stays put while those edges move, so its depth changes by that edge's shift.", "At a charge of +1, it has 4 Br at 2.46 Å, where In had 4 Br at 2.52 Å. At a charge of 0, with one unpaired electron and 75% of the atoms' spin on one Sn and two Br, it has 4 Br at 2.60 to 2.67 Å, where In had 4 Br at 2.52 Å, and lies 0.3 Å off the site. At a charge of −1, it has 4 Br at 2.70 to 3.05 Å, where In had 4 Br at 2.52 Å, and lies 0.8 Å off the site, and one Br atom has moved 1.3 Å off its site.", "At a charge of 0 the defect can capture a hole from the valence-band top, which frees 2.24 eV. The atoms then move, by 8.5 amu^½ Å in mass-weighted distance, and give 1.03 eV to phonons, so the emission peaks at 1.20 eV. Of that relaxation, 0.24 eV is the correction for the cell's size, mostly for the ions' polarisation beyond it. The motion and its forces are only those within the cell. By the forces that set off that motion, the phonons' mean energy is 16 meV, and so the Huang–Rhys factor is 64. That makes the band 0.30 eV wide at half its height in the cold, and 0.55 eV at 300 K. The two states' parabolas cross 0.35 eV up, which is the classical barrier to capture without light. Any error in HSE06's gap passes into these energies. Stiff modes rule the phonons' mean energy, so the Huang–Rhys factor is a lower bound. The hole is taken from its band's edge, though by this method it first traps itself in this crystal, by 0.77 eV, which would lower the zero-phonon line by as much. In our tests in GaN, this method's emission peaks were 0.15 to 0.9 eV too low.", "Br₂ is taken as no richer than at 1000 K and 1 bar, and all else is at 0 K. With the Fermi level less than 1.10 eV above the valence-band top, or less than 0.42 eV below the conduction-band bottom, its energy is below zero, so it would form until it had pushed the Fermi level back.", "Only the nearest neighbours are listed, so longer bonds may be left out. HSE06 often makes so wide a gap too narrow, by a few tenths of an eV or, in the widest, by over 2 eV, so levels may lie further from one edge or both than is given, and one just inside the true gap may be missed. The edges' error also passes into the formation energies of charged states, and of those with a shallow or localised carrier."], "on_the_method": {"known_error": "Twenty donors' levels were 0.15 eV from measured ones on average, but the seven deeper than 0.1 eV were 0.4 off and the worst 1.4; formation energies were 0.5 eV off for Schottky and Frenkel pairs, nearly all in halides, and a like calculation of neutral oxygen vacancies was 0.8 eV off."}}, "run_times": {"this_property": ["Our DFT code, r²SCAN single point (24 atoms, 3×3×3 k-mesh): 20 s on 4 vCPUs (AMD EPYC).", "Our DFT code, r²SCAN single point (24 atoms, 54 k-points): 12 s on 16 vCPUs (AMD EPYC).", "Our DFT code, r²SCAN single point with band energies (24 atoms, 3×3×3 k-mesh, bands at 47 k-points): 15 s on 16 vCPUs (AMD EPYC).", "Our DFT code, r²SCAN single point with band energies (24 atoms, 3×3×3 k-mesh, bands at 4 k-points): 34 s on 4 vCPUs (AMD EPYC).", "Our DFT code, HSE06 single point (24 atoms, 8 k-points): 1.8 min on 32 vCPUs (Intel Xeon).", "Our DFT code, r²SCAN single point with band energies (24 atoms, 36 k-points, bands at 4 k-points): 8 s on 16 vCPUs (AMD EPYC).", "Our DFT code, r²SCAN DFPT Γ-point phonons, permittivity and Born charges with their ground state (24 atoms, 3×3×3 k-mesh, further k-points of its own for the field's response): 1.8 min on 16 vCPUs (Intel Xeon).", "pydefect, finite-size charge corrections, 13 runs: 2 to 3 s each on 4 vCPUs (AMD EPYC), summing to 32 s.", "Its runs, timed or not, include those on the perfect crystal, and any on an element, but not those behind its hull of competing phases."]}}